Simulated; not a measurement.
{"formula": "Li8SiO6", "space_group": "P6_3cm", "property": "orbital make-up of the electronic states", "method": {"name": "r²SCAN, with Löwdin's projections of the states", "program": "our DFT code", "known_error": "In our tests on 61 crystals, our DFT code and VASP agreed within 0.05 eV on a centre and 1 point on a share nine times in ten, but another choice of orbitals often changes a share by 10 to 60% of itself, and typically moves a centre by 0.1 eV, or by 0.3 for an early metal's d and 0.7 for a metal's p."}, "notes": ["Our DFT code projects the states on free atoms' orbitals, made orthogonal by Löwdin's method, and our own script averages over energy, so counts and shares are approximate.", "A shell's centre is the mean energy of the middle 80% of its filled states, over all its element's atoms, and its marks are the means around their 10% and 90% points. Its count includes its share of the bonds, so a formally empty shell has one too.", "What a shell has below the lowest energy that is counted, as in the 2s bands of N, O and F, is left out, so its count can be short.", "Energies are from the valence-band top, and states are counted down to −12 eV. A shell may have gaps between its marks, so its centre is a mean and needn't be a level. Weight in a distant band can pull a mark far out, and the centre too.", "The shares of the highest filled and the lowest empty state are means over any states that are degenerate with them. Those within 0.3 eV can differ, since a flatter band nearby can outweigh that state.", "The remaining notes are on the crystal's structure and ground state.", "The gap in r²SCAN is typically 20 to 30% too narrow, by our tests."], "caution": "Some of these results are doubtful; see the notes after them.", "structure": {"cell": {"a": 5.389, "c": 10.572}, "sites": [["Li", "4b", "1/3", "2/3", 0], ["Li", "6c", 0.3087, 0, 0.1416], ["Li", "6c", 0.3931, 0, 0.7822], ["Si", "2a", 0, 0, 0.4122], ["O", "2a", 0, 0, 0.2545], ["O", "4b", "1/3", "2/3", 0.1921], ["O", "6c", 0.2887, 0, 0.9587]], "relaxed_in": "r²SCAN", "starting_structure": "a measured one from the Crystallography Open Database"}, "values": {"filled_shells": {"Si 3p": {"electrons_per_atom": 0.9, "centre_eV": -4.35, "lower_mark_eV": -4.6, "upper_mark_eV": -3.4}, "O 2p": {"electrons_per_atom": 5.4, "centre_eV": -2.0, "lower_mark_eV": -4.6, "upper_mark_eV": -0.3}}, "shares_within_0.3_eV_of_the_valence_band_top_percent": {"O 2p": 96, "the rest": 3}, "shares_within_0.3_eV_of_the_conduction_band_bottom_percent": {"O 2p": 4, "Si 3p": 1, "the rest": 95}, "shares_of_the_highest_filled_state_percent": {"O 2p": 97, "the rest": 3}, "shares_of_the_lowest_empty_state_percent": {"O 2p": 1, "Si 3p": 1, "the rest": 98}}, "ground_state": {"method": "r²SCAN", "program": "our DFT code", "energy_above_hull_meV_per_atom": 0, "magnetic_order": "none"}, "notes_on_the_results": {"notes": ["The rest of the states lies in shells that aren't named, such as most elements' outer s, or in no orbital, as between the atoms. At the conduction-band bottom it is so large that the named shells are a poor description. Most metals' empty p shells aren't projected on, so their neighbours' counts and shares take in part of that weight."]}, "run_times": {"this_property": ["Our DFT code, r²SCAN single point with density of states (30 atoms, 108 k-points, 864-point k-mesh for the density of states): 23 s on 16 vCPUs (AMD EPYC)."]}}